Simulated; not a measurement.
{"formula": "SmNpN2Te", "space_group": "P2_1/m", "property": "magnetic ground state among collinear orders", "method": {"name": "r²SCAN", "program": "our DFT code", "known_error": "On compounds of Ce, Yb and the actinides in our tests, it told rightly whether a magnet has a net moment or is an antiferromagnet in 29 of 41, and gave moments to 30 of 43 that have no magnetic order."}, "notes": ["The moments are spins alone, and a site's is that within a sphere whose radius is about 0.4 of its atom's shortest bond.", "A label such as N1 counts that element's sites, in the structure's order.", "The values with spin–orbit coupling rest on a further run, with no atom moved and the spins started along c. All the others leave it out. That run, and the one without it on the same k-points, are VASP's in r²SCAN, since our DFT code can't add it with our PAW files that hold 4f electrons in the core. VASP's hold them there too. A small change in an actinide's spin doesn't show that the coupling matters little.", "Sm is calculated as trivalent, with its 4f electrons held in the core, so their moment and levels are left out. Its PAW file is pslibrary's, regenerated with an added f projector that was set by agreement with VASP.", "Sm's empty 4f level may really lie below the conduction band, and narrow the gap.", "A partly filled 5f shell has several states in r²SCAN, and a calculation can end in one that is up to 0.1 eV per atom above the lowest, with another gap and another ranking of the magnetic orders.", "The moments on neptunium are the spins alone, without the orbital moment, which opposes the spin and is usually as large or larger. The real moments on neptunium, and their order, may be quite different, or they may vanish.", "r²SCAN puts the filled 5f levels of neptunium too high and the empty ones too low, so the real gap may be much wider than r²SCAN's.", "The ground state's values with spin–orbit coupling are our DFT code's without it, plus the changes that VASP finds in r²SCAN, since our DFT code can't add it with our PAW files that hold 4f electrons in the core."], "caution": "Some of these results are doubtful; see the notes after them.", "values": {"magnetic_order_without_4f_moments": "ferromagnetic", "kind_of_order_is_decided_in_this_method": false, "net_moment_without_4f_moments_μB_per_formula_unit": 2.0, "magnetisation_without_4f_moments_T": 0.22, "site_moments_without_4f_moments_μB": {"Np": 1.83, "N1": -0.16, "N2": -0.13, "Te": -0.06}, "with_spin_orbit": {"sizes_of_spin_moments_without_4f_moments_μB": {"Np": 1.73, "N": 0.14}, "net_spin_moment_without_4f_moments_μB_per_formula_unit": 1.91}, "without_it_on_the_same_k_points": {"sizes_of_spin_moments_without_4f_moments_μB": {"Np": 1.82, "N": 0.15}, "net_spin_moment_without_4f_moments_μB_per_formula_unit": 2.0}, "list_of_orders": [{"order": "parallel spins", "energy_meV_per_magnetic_atom": 0}, {"order": "spins opposed in none of the Np–Np pairs at 3.54 Å, none at 4.09 Å, none at 5.08 Å and all at 6.39 Å", "energy_meV_per_magnetic_atom": 0.2}, {"order": "spins opposed in none of the Np–Np pairs at 3.54 Å, none at 4.09 Å, all at 5.08 Å and none at 6.39 Å", "energy_meV_per_magnetic_atom": 9.7}, {"order": "spins opposed in 1/4 of the Np–Np pairs at 3.54 Å, half at 4.09 Å, 1/4 at 5.08 Å and 3/4 at 6.39 Å", "energy_meV_per_magnetic_atom": 11.2}, {"order": "spins opposed in all of the Np–Np pairs at 3.54 Å, none at 4.09 Å, none at 5.08 Å and all at 6.39 Å", "energy_meV_per_magnetic_atom": 37}]}, "structure": {"cell": {"a": 6.887, "b": 4.095, "c": 7.871, "beta": 106.84}, "sites": [["Sm", "2e", 0.1808, 0.25, 0.4257], ["Np", "2e", 0.1476, 0.25, 0.9017], ["N", "2e", 0.9852, 0.25, 0.108], ["N", "2e", 0.9938, 0.25, 0.6429], ["Te", "2e", 0.5454, 0.25, 0.2494]], "relaxed_in": "r²SCAN", "starting_structure": "a calculated one from the Alexandria database"}, "ground_state": {"method": "r²SCAN", "program": "our DFT code", "energy_above_hull_meV_per_atom": 0}, "notes_on_the_results": {"notes": ["By their coarse meshes of k-points, the list's energies can be several meV off.", "The magnetic order is undecided, since the lowest states are too close to rank with confidence. One of them has opposed spins and no net moment, and the values are for another.", "This is the lowest state found from 12 collinear starts. The list's distances and energies, per Np, are from rougher runs with fewer k-points, on the structure relaxed from parallel spins. With the full k-points, and relaxed only where that promised a gain, the best other state lies 0.2 meV per Np higher. The gap depends on the order: in r²SCAN and on the same k-points, another state, with opposed spins and no net moment, has a gap that is 0.13 eV wider. The list leaves out further states, from +12.1 up."]}}